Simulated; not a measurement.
{"material": "amorphous SiO₂/largely crystalline HfO₂ with an oxide layer of 75% Ti and 25% Mg", "family": "dipole layers between amorphous silica and largely crystalline hafnia", "design": {"dopant": "Mg", "codopant": "Ti", "share": 75}, "added_cations_1e14_per_cm2": {"Mg": 1.81, "Ti": 5.44}, "method": "Learned potentials made this structure. NEP89 quenched the two films, and PET-MAD relaxed them, and then, with every mass set to 25 u, melted the middle of the stack at 5000 K, held it at 3200 K for 4.5 ps, cooled it to 1400 K in 9 ps and then to 100 K, and relaxed it. r²SCAN at 500 eV (PAW, Γ point, dipole correction) then relaxed it for up to 12 steps, towards 0.12 eV/Å. Atoms tagged 0 stayed where the potentials put them, and those tagged 2 moved as one body. The undoped stacks' and crystalline oxides' values were calculated beforehand in the DFT code, with the same PAW files. A threshold shift is the vacuum step of a blank, which is the same stack with a layer of HfO₂, less this stack's.", "check_against_measurements": "This method missed its check: for six elements, differences between mean shifts were 0.32 V off, where 0.25 was allowed and predicting no change gives 0.44. That supports a large change's direction, and not its size. The other quantities are unchecked. Measured with Ti alone, in other stacks: about +0.25 V for 1 nm of its oxide (Maeng et al., Applied Physics Letters 96, 082905, 2010).", "limits": "There is no silicon channel, gate metal or fixed charge, and the layer was put at the interface by hand. The potentials have no explicit long-range electrostatics. PET-MAD's energies favour large dipoles more than r²SCAN's do, so it probably exaggerates differences between layers. The slab's free faces can set its gap. The melt's height is fixed by an assumed volume for each oxide, which the added thickness mostly repeats.", "note": "This is one small glass. Its step scatters from glass to glass by 0.6 to 1.2 V, depending on the layer, so only the mean of many is a prediction. A state's shares are as the DFT code divides it among the atoms, and another division would give other shares.", "zero_of_the_shifts": "The blank only adds HfO₂ to HfO₂, which should shift nothing, yet its vacuum step lies 0.26 ± 0.05 V from that of the stack with no layer, for an unknown cause. So the zero of these shifts is unsure by about that much, and those from the blank were mostly more negative than the measured ones. This layer's mean shift is negative from the blank and positive from the stack with no layer, so the calculation doesn't show which way it moves a threshold.", "threshold_shift_of_all_cells_V": {"mean": -0.209, "standard_error": 0.064, "cells": 125, "mean_from_the_stack_with_no_layer": 0.057}, "r2SCAN": {"vacuum_step_hafnia_less_silica_eV": -0.895, "slab_gap_eV": 3.176, "highest_filled_state_shares": {"O": 0.95, "Si": 0.0, "Hf": 0.05, "Ti": 0.0, "Mg": 0.0}, "lowest_empty_state_shares": {"O": 0.19, "Si": 0.01, "Hf": 0.01, "Ti": 0.78, "Mg": 0.0}, "threshold_shift_V": -0.795, "largest_force_left_eV_per_angstrom": 0.065, "dopants": {"Mg": {"effective_coordination_number": 4.79, "oxygen_bond_angstrom": 2.029, "share_of_its_oxygens_on_Si": 0.12, "share_of_its_oxygens_on_Hf": 0.75}, "Ti": {"effective_coordination_number": 4.63, "oxygen_bond_angstrom": 1.888, "share_of_its_oxygens_on_Si": 0.36, "share_of_its_oxygens_on_Hf": 0.72}}, "Si_O_Si_bridges": 42, "oxygens_on_one_Si": 12, "O_O_bonds": 0}, "structure_from_the_learned_potentials": {"cell_angstrom": [10.5, 10.5, 28.0], "elements": "O O O O O O O O O Si O O Si Si O Si Si Si O O O O O O O Si O O O O O Si O O O O O O O O O O Si Si Si O Si O O O Si O O O Si Si O O Si Si Si O Si O Si Si O O Si O Si Si O Hf O O O O O O O Hf Hf O O O Hf Hf O Hf O O O Hf Hf O Hf O O O Hf O O O O O O Hf O O O O Hf O O Hf O Hf Hf O O O O Hf O Hf O O O O O Hf O Hf Hf O Hf Hf O Hf O Hf O O O O O Ti Ti O O O O Ti O O O Mg O O Mg Ti Ti Ti O O", "tags": "1001000100101011101011011101100011011110001100100000001011101111101100002221211212211121211222111111121212112122211111221221121112222212212221221111111111111111111111", "positions_angstrom": [[1.8, 2.478, 10.433], [7.977, 2.748, 6.658], [0.426, 9.484, 7.241], [1.508, 8.297, 10.349], [2.584, 2.646, 5.531], [4.185, 0.449, 5.992], [9.515, 9.741, 5.054], [1.669, 5.709, 9.692], [2.039, 4.202, 7.557], [7.746, 1.691, 7.854], [0.125, 7.282, 14.522], [6.371, 1.012, 7.397], [2.226, 1.202, 9.37], [0.568, 9.525, 5.614], [3.21, 6.738, 11.568], [5.319, 5.138, 9.457], [9.563, 5.469, 11.312], [9.56, 9.828, 8.028], [8.433, 0.76, 11.394], [1.297, 8.131, 5.117], [8.715, 5.915, 9.981], [3.734, 0.611, 9.609], [8.597, 4.931, 5.417], [0.208, 2.757, 15.436], [7.532, 2.184, 9.372], [0.779, 2.886, 11.724], [0.085, 3.268, 6.029], [5.443, 7.856, 12.571], [5.643, 6.431, 10.394], [8.351, 9.051, 7.273], [9.152, 0.88, 7.858], [5.559, 10.349, 6.65], [4.105, 2.855, 12.66], [8.662, 6.0, 12.556], [2.138, 6.81, 7.293], [1.06, 0.217, 9.903], [9.59, 9.201, 9.512], [6.361, 2.167, 11.723], [10.119, 3.942, 11.194], [9.245, 4.48, 8.001], [2.243, 1.184, 7.683], [7.773, 6.522, 7.368], [1.364, 3.678, 14.71], [1.742, 6.804, 10.872], [9.147, 3.828, 6.492], [1.614, 5.299, 5.234], [5.379, 3.438, 11.905], [8.038, 7.598, 5.031], [1.598, 0.23, 5.281], [6.657, 4.666, 8.628], [1.607, 3.85, 6.039], [4.051, 5.562, 8.551], [10.165, 6.702, 6.397], [6.602, 9.758, 5.51], [7.112, 1.263, 10.641], [1.216, 6.734, 5.958], [8.278, 1.465, 14.31], [6.227, 0.019, 10.089], [4.873, 9.934, 9.414], [2.69, 1.112, 6.114], [4.67, 7.427, 11.229], [0.368, 6.464, 11.7], [6.466, 8.477, 13.651], [4.36, 8.698, 10.301], [0.35, 9.408, 10.507], [8.066, 5.465, 8.548], [4.901, 3.938, 10.44], [0.134, 1.565, 12.456], [8.619, 6.443, 5.995], [5.19, 9.317, 7.882], [2.451, 5.576, 8.305], [8.099, 9.102, 5.661], [5.638, 3.827, 21.151], [4.169, 7.327, 22.539], [2.873, 2.08, 22.914], [4.236, 5.688, 19.05], [5.315, 9.077, 22.964], [7.219, 5.507, 19.049], [9.509, 1.988, 19.185], [8.168, 3.828, 20.961], [1.447, 0.488, 17.28], [6.755, 5.577, 21.442], [1.504, 2.08, 21.439], [1.951, 3.718, 17.635], [9.708, 6.576, 17.872], [3.367, 7.529, 14.524], [1.506, 9.079, 21.437], [0.759, 5.418, 17.574], [0.066, 2.077, 22.965], [2.958, 0.203, 18.762], [1.81, 9.014, 19.29], [2.874, 9.082, 22.911], [2.872, 5.583, 22.913], [4.168, 0.327, 22.541], [8.196, 3.606, 18.809], [9.374, 9.233, 18.087], [3.504, 3.67, 18.875], [4.07, 10.065, 16.933], [5.568, 1.769, 15.381], [4.226, 1.778, 18.681], [5.676, 5.824, 17.498], [2.918, 7.329, 20.954], [4.404, 9.11, 19.22], [5.313, 5.576, 22.964], [3.316, 0.043, 14.093], [8.123, 5.58, 22.918], [6.943, 2.059, 19.295], [3.99, 1.883, 14.33], [0.388, 3.83, 21.152], [7.054, 9.2, 19.352], [0.389, 7.329, 21.151], [0.067, 9.079, 22.964], [9.419, 7.328, 22.544], [7.668, 9.386, 13.038], [1.769, 1.94, 19.381], [9.315, 7.907, 13.294], [6.91, 7.596, 17.438], [10.492, 9.801, 16.443], [4.167, 3.826, 22.542], [8.169, 0.329, 20.96], [9.422, 1.013, 16.848], [8.125, 2.081, 22.919], [8.17, 7.328, 20.96], [0.507, 2.209, 17.806], [1.631, 5.744, 19.344], [6.756, 2.079, 21.444], [1.744, 8.986, 15.705], [6.728, 0.12, 17.285], [9.653, 9.725, 14.601], [2.918, 0.329, 20.955], [5.64, 0.329, 21.152], [9.421, 0.327, 22.543], [0.39, 0.329, 21.148], [1.504, 5.58, 21.438], [3.063, 7.383, 18.843], [5.315, 2.078, 22.969], [6.756, 9.078, 21.441], [8.205, 0.401, 18.714], [5.642, 7.328, 21.151], [9.418, 3.828, 22.546], [8.124, 9.081, 22.917], [8.331, 7.52, 18.798], [2.916, 3.829, 20.958], [0.066, 5.579, 22.967], [2.718, 2.99, 15.229], [6.1, 5.442, 15.547], [6.124, 4.576, 12.786], [8.788, 2.749, 15.574], [7.128, 5.357, 14.109], [1.37, 3.678, 13.059], [1.27, 5.164, 15.39], [9.814, 3.944, 17.615], [1.994, 6.939, 17.098], [5.595, 9.054, 17.832], [5.692, 9.273, 14.824], [5.048, 3.909, 17.585], [10.247, 9.323, 12.031], [6.872, 0.344, 15.283], [7.574, 2.947, 16.961], [8.465, 4.267, 14.685], [5.744, 2.07, 17.378], [3.616, 9.26, 15.275], [1.8, 7.106, 15.234], [9.252, 0.478, 12.979], [4.501, 7.52, 17.263], [7.459, 7.297, 14.24]]}, "structure_after_r2SCAN": {"cell_angstrom": [10.5, 10.5, 28.0], "elements": "O O O O O O O O O Si O O Si Si O Si Si Si O O O O O O O Si O O O O O Si O O O O O O O O O O Si Si Si O Si O O O Si O O O Si Si O O Si Si Si O Si O Si Si O O Si O Si Si O Hf O O O O O O O Hf Hf O O O Hf Hf O Hf O O O Hf Hf O Hf O O O Hf O O O O O O Hf O O O O Hf O O Hf O Hf Hf O O O O Hf O Hf O O O O O Hf O Hf Hf O Hf Hf O Hf O Hf O O O O O Ti Ti O O O O Ti O O O Mg O O Mg Ti Ti Ti O O", "tags": "1001000100101011101011011101100011011110001100100000001011101111101100002221211212211121211222111111121212112122211111221221121112222212212221221111111111111111111111", "positions_angstrom": [[1.854, 2.431, 10.334], [7.977, 2.748, 6.658], [0.426, 9.484, 7.241], [1.533, 8.203, 10.238], [2.584, 2.646, 5.531], [4.185, 0.449, 5.992], [9.515, 9.741, 5.054], [1.667, 5.64, 9.691], [2.039, 4.202, 7.557], [7.746, 1.691, 7.854], [0.134, 7.061, 14.546], [6.371, 1.012, 7.397], [2.269, 1.142, 9.343], [0.568, 9.525, 5.614], [3.213, 6.693, 11.559], [5.309, 5.08, 9.442], [9.614, 5.372, 11.246], [9.56, 9.828, 8.028], [8.489, 0.618, 11.308], [1.297, 8.131, 5.117], [8.759, 5.911, 9.957], [3.772, 0.559, 9.595], [8.597, 4.931, 5.417], [0.349, 2.472, 15.226], [7.533, 2.156, 9.379], [0.836, 2.798, 11.61], [0.085, 3.268, 6.029], [5.501, 7.742, 12.538], [5.638, 6.342, 10.401], [8.351, 9.051, 7.273], [9.152, 0.88, 7.858], [5.559, 10.349, 6.65], [4.118, 2.729, 12.539], [8.717, 5.818, 12.5], [2.138, 6.81, 7.293], [1.114, 0.144, 9.87], [9.612, 9.156, 9.484], [6.388, 2.029, 11.71], [10.178, 3.862, 11.082], [9.245, 4.48, 8.001], [2.243, 1.184, 7.683], [7.773, 6.522, 7.368], [1.509, 3.406, 14.547], [1.761, 6.749, 10.85], [9.147, 3.828, 6.492], [1.614, 5.299, 5.234], [5.402, 3.313, 11.809], [8.038, 7.598, 5.031], [1.598, 0.23, 5.281], [6.657, 4.666, 8.628], [1.607, 3.85, 6.039], [4.051, 5.562, 8.551], [10.165, 6.702, 6.397], [6.602, 9.758, 5.51], [7.162, 1.164, 10.614], [1.216, 6.734, 5.958], [8.407, 1.271, 14.178], [6.276, -0.072, 10.058], [4.896, 9.88, 9.418], [2.69, 1.112, 6.114], [4.684, 7.358, 11.218], [0.388, 6.414, 11.692], [6.576, 8.263, 13.606], [4.388, 8.637, 10.298], [0.402, 9.33, 10.439], [8.066, 5.465, 8.548], [4.917, 3.81, 10.342], [0.207, 1.468, 12.321], [8.619, 6.443, 5.995], [5.19, 9.317, 7.882], [2.451, 5.576, 8.305], [8.099, 9.102, 5.661], [5.805, 3.481, 20.925], [4.335, 6.982, 22.312], [3.04, 1.735, 22.687], [4.37, 5.342, 18.858], [5.482, 8.731, 22.738], [7.339, 5.164, 18.85], [9.664, 1.673, 18.987], [8.335, 3.483, 20.735], [1.578, 0.164, 17.079], [6.922, 5.231, 21.216], [1.671, 1.734, 21.212], [2.07, 3.395, 17.406], [9.798, 6.18, 17.686], [3.495, 7.22, 14.381], [1.672, 8.733, 21.21], [0.889, 5.1, 17.362], [0.233, 1.731, 22.739], [3.116, -0.122, 18.541], [1.972, 8.684, 19.064], [3.041, 8.736, 22.685], [3.039, 5.237, 22.686], [4.335, -0.019, 22.315], [8.354, 3.28, 18.605], [9.507, 8.88, 17.872], [3.624, 3.331, 18.649], [4.159, 9.75, 16.735], [5.692, 1.471, 15.161], [4.384, 1.452, 18.473], [5.797, 5.483, 17.327], [3.085, 6.983, 20.728], [4.57, 8.777, 18.993], [5.48, 5.231, 22.738], [3.516, -0.281, 13.813], [8.29, 5.234, 22.692], [7.103, 1.728, 19.069], [4.127, 1.576, 14.103], [0.555, 3.484, 20.926], [7.199, 8.87, 19.122], [0.556, 6.984, 20.925], [0.234, 8.733, 22.738], [9.586, 6.983, 22.318], [7.733, 9.234, 13.008], [1.936, 1.617, 19.153], [9.429, 7.741, 13.24], [7.037, 7.261, 17.221], [10.629, 9.487, 16.263], [4.334, 3.48, 22.316], [8.335, -0.017, 20.733], [9.553, 0.696, 16.667], [8.292, 1.735, 22.693], [8.337, 6.982, 20.734], [0.651, 1.88, 17.598], [1.772, 5.404, 19.118], [6.923, 1.733, 21.218], [1.882, 8.736, 15.455], [6.862, -0.183, 17.082], [9.781, 9.537, 14.435], [3.085, -0.017, 20.729], [5.807, -0.017, 20.926], [9.588, -0.018, 22.316], [0.556, -0.017, 20.922], [1.67, 5.234, 21.212], [3.216, 7.054, 18.633], [5.482, 1.732, 22.742], [6.923, 8.732, 21.215], [8.35, 0.073, 18.502], [5.809, 6.982, 20.924], [9.585, 3.482, 22.319], [8.291, 8.735, 22.69], [8.452, 7.185, 18.58], [3.083, 3.483, 20.731], [0.232, 5.233, 22.74], [2.836, 2.641, 15.021], [6.231, 5.154, 15.375], [6.179, 4.464, 12.63], [8.938, 2.553, 15.44], [7.257, 5.141, 13.954], [1.468, 3.569, 12.913], [1.433, 4.89, 15.223], [9.936, 3.599, 17.348], [2.064, 6.694, 16.919], [5.743, 8.725, 17.588], [5.818, 8.98, 14.831], [5.125, 3.583, 17.325], [10.334, 9.2, 11.962], [7.037, 0.086, 15.098], [7.673, 2.681, 16.773], [8.594, 4.032, 14.508], [5.877, 1.759, 17.166], [3.745, 8.975, 15.064], [1.91, 6.838, 15.078], [9.368, 0.333, 12.87], [4.625, 7.172, 17.064], [7.579, 7.093, 14.162]]}, "run_times": ["melt and quench of 2 cells with the learned potential PET-MAD, 64 runs (166 atoms): 2,293 to 5,733 s each on 4 vCPUs (AMD EPYC, Intel Xeon).", "r²SCAN relaxation, 127 runs (166 atoms): 90 to 1,188 s each on 16 vCPUs (AMD EPYC, Intel Xeon).", "HSE06 single point, 4 runs (166 atoms): 429 to 590 s each on 16 vCPUs (AMD EPYC)."]}